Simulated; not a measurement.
{"formula": "AgNpBr4", "space_group": "P2/m", "property": "magnetic ground state among collinear orders", "method": {"name": "r²SCAN+rVV10", "program": "dft", "known_error": "On compounds of Ce, Yb and the actinides in our tests, it told rightly whether a magnet has a net moment or is an antiferromagnet in 29 of 41, and gave moments to 30 of 43 that have no magnetic order."}, "notes": ["The moments are spins alone, and a site's is that within a sphere whose radius is about 0.4 of its atom's shortest bond.", "The values with spin–orbit coupling rest on a further run, with no atom moved and the spins started along c. All the others leave it out. A small change in an actinide's spin doesn't show that the coupling matters little.", "A partly filled 5f shell has several states in r²SCAN, and a calculation can end in one that is up to 0.1 eV per atom above the lowest, with another gap and another ranking of the magnetic orders.", "The moments on neptunium are the spins alone, without the orbital moment, which opposes the spin and is usually as large or larger. The real moments on neptunium, and their order, may be quite different, or they may vanish.", "r²SCAN puts the filled 5f levels of neptunium too high and the empty ones too low, so the real gap may be much wider than r²SCAN's, as it was by 1.5 to 2 eV in our tests of three dioxides.", "With spin–orbit coupling a gap in r²SCAN+rVV10 is usually too narrow, so it needn't be nearer the real one than the gap without."], "caution": "Some of these results are doubtful; see the notes after them.", "structure": {"cell": {"a": 6.401, "b": 4.271, "c": 6.856, "beta": 94.47}, "sites": [["Ag", "1a", 0, 0, 0], ["Np", "1f", 0, 0.5, 0.5], ["Br", "2m", 0.2674, 0, 0.6677], ["Br", "2n", 0.2493, 0.5, 0.1698]], "relaxed_in": "r²SCAN+rVV10", "starting_structure": "a calculated one from the Alexandria database"}, "values": {"magnetic_order": "ferromagnetic", "kind_of_order_is_decided_in_this_method": false, "net_moment_μB_per_formula_unit": 4.0, "magnetisation_T": 0.25, "site_moments_μB": {"Np": 3.74}, "with_spin_orbit": {"sizes_of_spin_moments_μB": {"Np": 3.61}, "net_spin_moment_μB_per_formula_unit": 3.88}, "without_it_on_the_same_k_points": {"sizes_of_spin_moments_μB": {"Np": 3.75}, "net_spin_moment_μB_per_formula_unit": 4.0}, "list_of_orders": [{"order": "spins opposed in all of the Np–Np pairs at 4.27 Å, all at 6.40 Å and all at 6.86 Å", "energy_meV_per_magnetic_atom": -38}, {"order": "spins opposed in all of the Np–Np pairs at 4.27 Å, none at 6.40 Å and none at 6.86 Å", "energy_meV_per_magnetic_atom": -38}, {"order": "spins opposed in all of the Np–Np pairs at 4.27 Å, none at 6.40 Å and all at 6.86 Å", "energy_meV_per_magnetic_atom": -37}, {"order": "spins opposed in all of the Np–Np pairs at 4.27 Å, half at 6.40 Å and none at 6.86 Å", "energy_meV_per_magnetic_atom": -37}, {"order": "parallel spins", "energy_meV_per_magnetic_atom": 0}]}, "ground_state": {"method": "r²SCAN+rVV10", "program": "dft", "energy_above_hull_meV_per_atom": 74}, "notes_on_the_results": {"notes": ["By their coarse meshes of k-points, the list's energies can be several meV off.", "The magnetic order is undecided, since the lowest states are too close to rank with confidence. One of them has opposed spins and no net moment, and the values are for another.", "This is the lowest state found from 15 collinear starts. The list's distances and energies, per Np, are from rougher runs with fewer k-points, on the structure relaxed from parallel spins. With the two compared states relaxed and with the full k-points, the best other state lies within 0.1 meV per Np of it. The gap depends on the order: in r²SCAN+rVV10 and on the same k-points, another state, with opposed spins and no net moment, has a gap that is 0.24 eV wider. The list leaves out further states, from −37 up.", "The rougher runs and the final ones disagree by far more than their k-points explain, so they probably reached different fillings of the orbitals. So the differences from parallel spins in the list aren't couplings of the spins, and the order is in doubt."]}}